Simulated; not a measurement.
{"formula": "Pt3Ga", "space_group": "Pm-3m", "property": "electron–phonon coupling and superconductivity", "method": {"name": "An attempt at harmonic phonons and their coupling to the electrons by linear response in r²SCAN, without spin–orbit coupling", "program": "dft", "known_error": "In our tests, several metals that have been made had an imaginary phonon in PBEsol, and of the 48 that didn't, three had one in r²SCAN."}, "notes": ["The remaining notes are on the crystal's structure and ground state.", "A real form can lie above another if it is made at high pressure or temperature. DFT can also misrank two forms, as r²SCAN puts rutile above anatase, and hcp Co above bcc."], "structure": {"cell": {"a": 3.908}, "sites": [["Pt", "3c", 0, 0.5, 0.5], ["Ga", "1a", 0, 0, 0]], "relaxed_in": "r²SCAN", "starting_structure": "a calculated one from the Materials Project"}, "values": {"electron_phonon_coupling_lambda": null, "superconducting_temperature_K": null}, "ground_state": {"method": "r²SCAN", "program": "dft", "energy_above_hull_meV_per_atom": 21, "magnetic_order": "none"}, "notes_on_the_results": {"notes": ["No value is given. In r²SCAN it has an imaginary harmonic phonon, of 4.6i meV at q = (0.5, 0.5, 0.5) in the reciprocal axes of the cell that is given. The crystal may distort, or be held by its atoms' own motion, or the functional may be wrong. A mode this small can also come from too few k-points. Over the three modes of that frequency, Pt has 100% of the atoms' mean square displacement. Of the mean square motion between Pt and its nearest neighbours (Pt and Ga), 10% is along the bonds and the rest across them. There were 2 runs, in which the phonons' mesh, the k-points and the Fermi surface's mesh stood for supercells of the following widths. At 12, 35 and 102 Å, some phonons came out imaginary between the calculated wavevectors. At 14, 41 and 122 Å, a calculated phonon was imaginary, at 4.6i meV. Spin–orbit coupling is left out, which may matter with Pt.", "The remaining notes are on the crystal's structure and ground state.", "The crystal lies 21 meV per atom above another structure of this formula, a measured one (COD 1523390) in space group P4/mbm."]}, "run_times": {"this_property": ["r²SCAN single point (4 atoms, 128 k-points): 4 s on 4 vCPUs (Intel Xeon).", "r²SCAN relaxation, 2 runs (4 atoms): 6 s (686 k-points, 3 steps) and 12 s (3,456 k-points, 5 steps) on 4 vCPUs (Intel Xeon).", "r²SCAN DFPT electron–phonon coupling with its ground state, Boltzmann resistivity and Eliashberg equations, completed despite an imaginary phonon (4 atoms, 9×9×9 k-mesh, 3×3×3 q-mesh, 26×26×26 fine k- and q-mesh): 4.0 min on 16 vCPUs (Intel Xeon).", "r²SCAN DFPT electron–phonon coupling with its ground state, Boltzmann resistivity and Eliashberg equations, stopped early after an imaginary phonon (4 atoms, 864 k-points, 32-point q-mesh): 1.7 min on 16 vCPUs (Intel Xeon).", "Together these used 93 vCPU-minutes."]}}